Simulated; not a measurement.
{"formula": "CaCu2SiS4", "space_group": "I-42m", "property": "Raman spectrum", "method": {"name": "harmonic modes at Γ, from force constants, Born charges and Raman tensors by perturbation theory in r²SCAN, with Placzek's formula for a powder's areas at 532 nm and 300 K, off resonance", "program": "The DFT code, with our own scripts for the modes, their symmetries and their areas", "known_error": "In our tests on 40 insulators, half of 110 measured Raman lines were met within 1.4%, and nine in ten within 7%; the line of largest area was the one that is measured strongest in 8 of 10 crystals (whose spectra we took from memory), and no efficiency was set against a measured one."}, "notes": ["Strongest means of largest area. Widths aren't calculated, and a narrow line may stand taller.", "Only a few kinds of bond are examined in naming a mode's motion, so it may also stretch others.", "Wavevectors q are in the reciprocal axes of the conventional cell.", "The remaining notes are on the crystal's structure and ground state.", "r²SCAN puts Cu's and Ag's filled d levels too high, so such a compound's gap is typically 0.6 to 1.1 eV too narrow, and can close."], "caution": "Some of these results are doubtful; see the notes after them.", "structure": {"cell": {"a": 5.876, "c": 9.074}, "sites": [["Ca", "2a", 0, 0, 0], ["Cu", "4d", 0, 0.5, 0.25], ["Si", "2b", 0, 0, 0.5], ["S", "8i", 0.2064, 0.2064, 0.3614]], "relaxed_in": "r²SCAN", "starting_structure": "a calculated one from the Alexandria database"}, "values": {"lines_allowed_by_symmetry": 14, "strongest_line_cm-1": 285, "strongest_line_percent_of_area": 36, "strongest_line_efficiency_1e-9_per_cm_per_sr": 1100, "total_efficiency_1e-9_per_cm_per_sr": 3000, "lines": [{"frequency_cm-1": 67, "symmetry": "E", "area_percent_of_strongest": 8, "kinetic_energy_and_motion": "S 37%, Cu 34%, Ca 28%"}, {"frequency_cm-1": 74, "symmetry": "B1", "area_percent_of_strongest": "<1", "kinetic_energy_and_motion": "Cu 98%"}, {"frequency_cm-1": 89, "symmetry": "B2", "area_percent_of_strongest": 3, "kinetic_energy_and_motion": "Ca 73%, Cu 19%"}, {"frequency_cm-1": 109, "symmetry": "E", "area_percent_of_strongest": "<1", "kinetic_energy_and_motion": "Cu 87%"}, {"frequency_cm-1": 146, "symmetry": "B2", "area_percent_of_strongest": 11, "kinetic_energy_and_motion": "Cu 42%, S 41%"}, {"frequency_cm-1": 196, "symmetry": "E", "area_percent_of_strongest": 3, "kinetic_energy_and_motion": "S 48%, Cu 29%"}, {"frequency_cm-1": 240, "symmetry": "A1", "area_percent_of_strongest": 30, "kinetic_energy_and_motion": "S 100%"}, {"frequency_cm-1": 246, "symmetry": "E", "area_percent_of_strongest": 11, "kinetic_energy_and_motion": "S 54%, Ca 44%"}, {"frequency_cm-1": 271, "symmetry": "B1", "area_percent_of_strongest": 28, "kinetic_energy_and_motion": "S 98%"}, {"frequency_cm-1": 285, "symmetry": "E", "area_percent_of_strongest": 100, "kinetic_energy_and_motion": "S 73%"}, {"frequency_cm-1": 303, "symmetry": "B2", "area_percent_of_strongest": 2, "kinetic_energy_and_motion": "S 74%, Si 18%"}, {"frequency_cm-1": 407, "symmetry": "A1", "area_percent_of_strongest": 83, "kinetic_energy_and_motion": "S 100%"}, {"frequency_cm-1": 514, "symmetry": "B2", "area_percent_of_strongest": "<1", "kinetic_energy_and_motion": "Si 60%, S 40%; stretches Si–S"}, {"frequency_cm-1": 515, "symmetry": "E", "area_percent_of_strongest": "<1", "kinetic_energy_and_motion": "Si 57%, S 43%; stretches Si–S"}], "optical_modes_by_where_symmetry_allows_them": {"Raman": "2A1 + 2B1", "Raman and infrared": "4B2 + 6E", "neither Raman nor infrared": "A2"}, "mean_electronic_permittivity": 6.14}, "ground_state": {"method": "r²SCAN", "program": "dft", "energy_above_hull_meV_per_atom": 42, "magnetic_order": "none"}, "notes_on_the_results": {"notes": ["The line at 407 cm⁻¹ is 83% as strong as the strongest, so a small error could make them change places.", "With a least direct gap of only 2.30 eV in r²SCAN, the Raman strengths are rough, and in our test a gap of 1.2 eV gave ZnO the wrong strongest line. They grow fast as a gap narrows, so any error in the gap shows in them, and a laser of 2.33 eV that is near the real gap, or above it, gives other strengths, by resonance.", "Polar modes are given at their transverse frequencies, with only the Raman area that is scattered within about 15 cm⁻¹ of those. Their longitudinal and oblique waves scatter at other frequencies, up to 550 cm⁻¹, and are left out of the lines, the total and the shares.", "Its harmonic spectrum, by frozen waves, has a mode of 52i cm⁻¹ at q = (1/2, 0, 1/2), so the crystal may distort at 0 K, and all of this is for the undistorted structure."]}, "run_times": {"this_property": ["r²SCAN DFPT Γ-point phonons, permittivity and Born charges with their ground state (8 atoms, 5×5×5 k-mesh, further k-points of its own for the field's response): 14 s on 16 vCPUs (AMD EPYC).", "r²SCAN DFPT Raman tensors and χ⁽²⁾ with their ground state (8 atoms, 4×4×4 k-mesh, further k-points of its own for the field's response): 1.8 min on 16 vCPUs (Intel Xeon).", "Together these used 32 vCPU-minutes."]}}